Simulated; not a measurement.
{"formula": "NiO2", "space_group": "P6_3/mmc", "property": "orbital make-up of the electronic states", "method": {"name": "r²SCAN+U+rVV10 (U = 2.4 eV on Ni), with Löwdin's projections of the states", "program": "our DFT code", "known_error": "In our tests on eleven compounds of Cr to Ni, VASP's U, which acts on other orbitals than our DFT code's, gave the d states 1 to 9 points more of the valence edge, in one made the lowest empty state another band's, and moved the d states' centre up by up to 0.4 eV and the anion's p down by up to 0.6 in the five where those were compared, while another choice of orbitals often changes a share by 10 to 60% of itself."}, "notes": ["Our DFT code projects the states on free atoms' orbitals, made orthogonal by Löwdin's method, and our own script averages over energy, so counts and shares are approximate.", "A shell's centre is the mean energy of the middle 80% of its filled states, over all its element's atoms, and its marks are the means around their 10% and 90% points. Its count includes its share of the bonds, so a formally empty shell has one too.", "What a shell has below the lowest energy that is counted, as in the 2s bands of N, O and F, is left out, so its count can be short.", "Energies are from the valence-band top, and states are counted down to −12 eV. A shell may have gaps between its marks, so its centre is a mean and needn't be a level. Weight in a distant band can pull a mark far out, and the centre too.", "The U lowers the filled states of the shell that it acts on and raises the empty ones, so these figures depend on its size.", "The shares of the highest filled and the lowest empty state are means over any states that are degenerate with them. Those within 0.3 eV can differ, since a flatter band nearby can outweigh that state.", "The rest of the states lies in shells that aren't named, such as most elements' outer s, or in no orbital, as between the atoms. Most metals' empty p shells aren't projected on, so their neighbours' counts and shares take in part of that weight.", "The remaining notes are on the crystal's structure and ground state.", "In a compound of low-spin Fe, Co or Ni without moments, the gap in r²SCAN+U+rVV10 can be too wide as well as too narrow."], "caution": "The crystal's structure or ground state is in some doubt; see the notes after the results.", "values": {"filled_shells": {"Ni 3d": {"electrons_per_atom": 7.9, "centre_eV": -3.51, "lower_mark_eV": -5.8, "upper_mark_eV": -1.2}, "O 2p": {"electrons_per_atom": 4.7, "centre_eV": -2.89, "lower_mark_eV": -5.8, "upper_mark_eV": -0.6}}, "shares_within_0.3_eV_of_the_valence_band_top_percent": {"O 2p": 83, "Ni 3d": 15, "the rest": 2}, "shares_within_0.3_eV_of_the_conduction_band_bottom_percent": {"Ni 3d": 53, "O 2p": 42, "the rest": 5}, "shares_of_the_highest_filled_state_percent": {"O 2p": 95, "Ni 3d": 4, "the rest": 1}, "shares_of_the_lowest_empty_state_percent": {"Ni 3d": 56, "O 2p": 38, "the rest": 6}}, "structure": {"cell": {"a": 2.764, "c": 9.644}, "sites": [["Ni", "2a", 0, 0, 0], ["O", "4f", "1/3", "2/3", 0.0982]], "relaxed_in": "r²SCAN+U+rVV10 (U = 2.4 eV on Ni)", "starting_structure": "a calculated one from the Alexandria database"}, "ground_state": {"method": "r²SCAN+U+rVV10", "program": "our DFT code", "energy_above_hull_meV_per_atom": 174, "magnetic_order": "none"}, "notes_on_the_results": {"notes": ["The remaining notes are on the crystal's structure and ground state.", "Another structure of this formula, one from the Materials Project in space group R-3m, lies 18 meV per atom below the crystal."]}, "run_times": {"this_property": ["Our DFT code, r²SCAN+U+rVV10 single point with density of states (6 atoms, 363 k-points, 3,174-point k-mesh for the density of states): 16 s on 4 vCPUs (Intel Xeon)."]}}